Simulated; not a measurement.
{"material": "amorphous Si₉₄Ti₆ oxynitride with 28% N", "family": "silicate, aluminate and oxynitride glasses", "design": {"Al": 0, "Mg": 0, "Sr": 0, "La": 0, "Y": 0, "Sc": 0, "Ta": 0, "Ti": 6, "nitrogen": 28}, "nominal_atomic_percent": {"Si": 34.13, "Ti": 2.18, "O": 45.86, "N": 17.83}, "method": "A learned potential (a NEP fitted to r²SCAN) cooled 16 melts of about 401 atoms from 4200 K at 7 K/ps in LAMMPS. Anions were kept from pairing in the melts, and any percentage of N in the name is of the anions. The densities and neighbours are the potential's, at 300 K, over the 16 that stayed amorphous. The mean coordination counts the anions around a cation, which lie within 2.1 Å of Si and 2.55 Å of Ti, or 0.1 Å more for nitrogen. The neighbours are counted in the same way. The rest are means over small cells, which the potential quenched faster. r²SCAN in the DFT code relaxed the atoms without spin, in a cell whose volume the potential had set, and HSE06 was run on the result. A gap lies between a cell's highest filled and lowest empty levels at Γ, so tail and defect states count. The formation energy is from the elements' crystals and O₂ and N₂ molecules, with no correction. The quench is many orders of magnitude faster than any real melt's, and the glass has no hydrogen or pores, so a deposited film may be denser or lighter. This composition may crystallise, unmix or lose nitrogen when it is really melted.", "check_against_measurements": {"summary": "This method's density was compared with 56 measurements on bulk silicate, aluminate and oxynitride glasses, of which 23 were new after the potential's last refit. It was 4% low on average and 11% low at worst, in the only glass with Ta, and a change between two glasses was off by 3.7% (root mean square). Only one glass had Ti, and every one with nitrogen also had Mg, Sr, Sc, Y or La. The number density is the same quantity over the known mean mass, so it has the same errors. No deposited film was compared, and nor was any gap, formation energy or coordination number.", "properties": {"density": {"bar": "met", "least_change_taken_as_resolved": "8%"}, "number density": {"bar": "met", "least_change_taken_as_resolved": "8%"}}}, "density_g_per_cm3": {"mean": 2.549, "standard_error": 0.012}, "atoms_per_nm3": {"mean": 75.017, "standard_error": 0.342}, "mean_coordination": {"mean": 4.028, "standard_error": 0.004}, "formation_energy_ev_per_atom": {"mean": -2.32, "standard_error": 0.01}, "r2scan_gap_ev": {"mean": 1.976, "standard_error": 0.354}, "hse06_gap_ev": {"mean": 3.096, "standard_error": 0.362}, "each_glass_density_g_per_cm3": [2.481, 2.525, 2.56, 2.589, 2.493, 2.598, 2.498, 2.537, 2.531, 2.611, 2.536, 2.474, 2.608, 2.568, 2.573, 2.602], "neighbours": {"Si": {"O": {"number": 2.583, "distance_angstrom": 1.633}, "N": {"number": 1.416, "distance_angstrom": 1.737}}, "Ti": {"O": {"number": 2.321, "distance_angstrom": 1.919}, "N": {"number": 2.164, "distance_angstrom": 2.003}}}, "small_cells": {"asked": 6, "relaxed": 6, "with_hse06": 6, "whose_relaxation_ended_early": 0, "with_crystalline_order": 0}, "run_times": ["a learned potential's quench at 7 K/ps in LAMMPS, 4 melts to a run, 4 runs (397 to 402 atoms): 3,473 to 4,824 s each on 4 vCPUs (AMD EPYC, Intel Xeon).", "a learned potential's quench of 6 small cells in LAMMPS (80 atoms): 274 s on 4 vCPUs (AMD EPYC).", "r²SCAN relaxation, 6 runs (77 to 80 atoms): 13 to 149 s each on 16 vCPUs (AMD EPYC, Intel Xeon).", "r²SCAN single point, 6 runs (77 to 80 atoms): 5 to 17 s each on 16 vCPUs (AMD EPYC, Intel Xeon).", "HSE06 single point, 6 runs (77 to 80 atoms): 14 to 26 s each on 16 vCPUs (AMD EPYC, Intel Xeon)."]}